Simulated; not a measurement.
{"formula": "Ti3NbSn2", "space_group": "Cmmm", "property": "plasma frequency and Fermi velocity", "method": {"name": "r²SCAN", "program": "The DFT code and BoltzTraP2 26.3.1", "known_error": "In our tests on 28 metals, its plasma frequencies missed the measured ones by 13% in the median and were mostly too high, most of all in the magnets Fe and FeSn, at 1.7 and 2.6 times the measured."}, "notes": ["BoltzTraP2 interpolated the bands from 774 irreducible k-points. The sums over the Fermi surface are at 300 K, without spin–orbit coupling. The plasma frequency is Drude's, unscreened. All electrons are taken to have one mean free path λ, which isn't calculated. Correlations that make electrons heavier are left out.", "These are the figures of the magnetic order that is given, and can change much with that order."], "caution": "The crystal's structure or ground state is in some doubt; see the notes after the results.", "values": {"plasma_frequency_eV": 2.81, "rms_fermi_velocity_1e5_m_per_s": 3.09, "resistivity_times_mean_free_path_1e-16_ohm_m2": 20.1, "lowest_plasma_frequency_eV": 2.59, "highest_plasma_frequency_eV": 3.05, "resistivity_times_mean_free_path_along_best_axis_1e-16_ohm_m2": 17.8, "resistivity_times_mean_free_path_along_worst_axis_1e-16_ohm_m2": 23.9, "spin_polarisation_of_current_percent": 28}, "structure": {"cell": {"a": 4.402, "b": 13.434, "c": 3.728}, "sites": [["Ti", "2a", 0, 0, 0], ["Ti", "4i", 0, 0.3305, 0], ["Nb", "2c", 0.5, 0, 0.5], ["Sn", "4j", 0, 0.1562, 0.5]], "relaxed_in": "r²SCAN", "starting_structure": "a calculated one from the Alexandria database"}, "ground_state": {"method": "r²SCAN", "program": "dft", "energy_above_hull_meV_per_atom": 27, "magnetic_order": "ferromagnetic", "kind_of_order_is_decided_in_this_method": false}, "notes_on_the_results": {"notes": ["The plasma frequency is 3.05 eV along a, 2.79 along b and 2.59 along c, with a root mean square of 2.81.", "The resistivity times λ is 17.8 × 10⁻¹⁶ Ω m² along a, 19.6 along b and 23.9 along c, with a harmonic mean of 20.1.", "The mean plasma frequency is 2.25 eV for the majority spin and 1.69 eV for the minority spin, which add in squares. In these sums the two spins have 0.38 and 0.20 states per eV and atom, with root-mean-square velocities of 3.06 and 3.17 × 10⁵ m/s. With one relaxation time, the current's spin polarisation is 28%, in favour of the majority spin.", "The remaining notes are on the crystal's structure and ground state.", "The crystal lies 27 meV per atom above another structure of this formula, one built by analogy with a form of Ti₃NbAl₂, in space group P-3m1.", "The magnetic order is undecided, since the lowest states are too close to rank with confidence. DFT often gives a metal weak moments that the real one lacks, so this one's may not be real."]}, "run_times": {"this_property": ["r²SCAN single point with band energies, 5 runs (6 atoms, 768 k-points, spin-polarised): from 20 s (bands at 320 k-points) to 26 s (bands at 132 k-points) on 16 vCPUs, summing to 1.9 min.", "BoltzTraP2, band interpolation and Boltzmann transport, 3 runs (6 atoms): from 4 s (10 bands, 132 irreducible k-points) to 8 s (11 bands, 774 irreducible k-points) on 4 vCPUs (AMD EPYC), summing to 17 s.", "Together these used 31 vCPU-minutes."]}}